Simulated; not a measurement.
{"formula": "ZrCuAl", "space_group": "Imma", "property": "a calculation that gave no result", "of": {"calculation": "magnetocrystalline anisotropy", "settings": {"functional": "r2SCAN", "self-consistent": false}}, "method": {"name": "magnetocrystalline anisotropy, for the crystal as relaxed in r²SCAN", "program": "dft"}, "notes": ["The remaining notes are on the crystal's structure and ground state.", "r²SCAN can give a metal moments that are too large, or that the real one lacks, and can choose the wrong order."], "structure": {"cell": {"a": 5.16, "b": 5.242, "c": 7.204}, "sites": [["Zr", "4e", 0, 0.25, 0.6248], ["Cu", "4c", 0.25, 0.25, 0.25], ["Al", "4a", 0, 0, 0]], "relaxed_in": "r²SCAN", "starting_structure": "a calculated one from the Materials Project"}, "ground_state": {"method": "r²SCAN", "program": "dft", "energy_above_hull_meV_per_atom": 17, "magnetic_order": "ferromagnetic"}, "notes_on_the_results": {"notes": ["The anisotropy is not settled, since the spins' response to spin–orbit coupling could not be solved.", "The remaining notes are on the crystal's structure and ground state.", "The crystal lies 17 meV per atom above another structure of this formula, one from Alexandria in space group P-62m."]}, "run_times": {"this_calculation": ["r²SCAN single point with force-theorem magnetic anisotropy, stopped by an error (6 atoms, 7×7×7 k-mesh, spin-polarised): 20 s on 16 vCPUs (AMD EPYC)."]}}